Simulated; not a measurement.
{"formula": "Ca2Ga2Se2S3", "space_group": "P-3m1", "property": "Seebeck coefficient against doping and temperature", "of": {"carriers": "electrons"}, "method": {"name": "Boltzmann equation at a constant relaxation time, on r²SCAN's bands with spin–orbit coupling and without rVV10", "program": "The DFT code and BoltzTraP2 26.3.1", "known_error": "In our only tests with gaps over 1 eV in r²SCAN, on three oxides and TiCoSb, whose gaps reach 2.2 eV, it fell short of all 14 measured coefficients, typically by a third. Our checks add no k-points between the lines that a note describes, so a value can occasionally be off by several times what they show, above all where many bands cross near an edge, as in a supercell."}, "notes": ["Each mass is that of one parabolic band with as many electrons and the same conductivity or Seebeck coefficient.", "While one sign of carrier conducts, the coefficient depends on how the relaxation time changes with energy, and not on its length. The second set of values has scattering in proportion to the density of states, which in doped crystals missed measurements by more, nearly always falling short, and sometimes had the wrong sign.", "The highest power factor is sought among the dopings of 10¹⁷ to 10²¹ per cm³ that give the coefficient the carriers' own sign, and leave the Fermi level within 0.5 eV of the gap.", "Doping only moves the Fermi level in the static crystal's bands, which is crude at 10²¹ per cm³. Phonon drag and polarons are left out, and whether the crystal can be so doped or so heated isn't calculated.", "The remaining notes are on the crystal's structure and ground state.", "The gap in r²SCAN+rVV10 is typically 20 to 30% too narrow, by our tests."], "caution": "Some of these results are doubtful; see the notes after them.", "values": {"net_doping_per_cm3": [1e+18, 1e+19, 1e+20, 1e+21], "seebeck_coefficient_microvolt_per_K": {"300 K": [-303, -132, -27, null], "600 K": [-396, -207, -55, null], "900 K": [-446, -252, -84, null]}, "seebeck_coefficient_with_scattering_by_density_of_states_microvolt_per_K": {"300 K": [-247, -84, -21, null], "600 K": [-342, -160, -39, null], "900 K": [-399, -210, -54, null]}, "seebeck_coefficient_by_axis_microvolt_per_K": {"a": {"300 K": [-306, -136, -28, null], "600 K": [-401, -212, -56, null], "900 K": [-450, -256, -86, null]}, "c": {"300 K": [-277, -95, 5, null], "600 K": [-342, -147, 2, null], "900 K": [-379, -182, -17, null]}}, "conductivity_over_relaxation_time_1e18_per_ohm_m_s": {"300 K": [0.14, 1.4, 10, null], "600 K": [0.13, 1.3, 10, null], "900 K": [0.12, 1.2, 9.8, null]}, "conductivity_over_relaxation_time_by_axis_1e18_per_ohm_m_s": {"a": {"300 K": [0.19, 1.9, 15, null], "600 K": [0.18, 1.8, 15, null], "900 K": [0.17, 1.7, 14, null]}, "c": {"300 K": [0.044, 0.35, 0.63, null], "600 K": [0.029, 0.25, 0.63, null], "900 K": [0.02, 0.18, 0.6, null]}}, "undoped_seebeck_coefficient_microvolt_per_K": {"600 K": -866, "900 K": -583}, "undoped_seebeck_coefficient_with_scattering_by_density_of_states_microvolt_per_K": {"600 K": -1095, "900 K": -743}, "undoped_seebeck_coefficient_by_axis_microvolt_per_K": {"a": {"600 K": -849, "900 K": -577}, "c": {"600 K": -1096, "900 K": -696}}, "undoped_conductivity_over_relaxation_time_1e18_per_ohm_m_s": {"600 K": 1.8e-05, "900 K": 0.0021}, "undoped_conductivity_over_relaxation_time_by_axis_1e18_per_ohm_m_s": {"a": {"600 K": 2.5e-05, "900 K": 0.0029}, "c": {"600 K": 3.7e-06, "900 K": 0.00032}}, "undoped_carriers_of_each_sign_per_cm3": {"600 K": 120000000000000.0, "900 K": 1.5e+16}, "fermi_level_above_the_conduction_band_bottom_eV": {"300 K": [-0.02, 0.07, 0.3, null], "600 K": [-0.11, 0.03, 0.3, null], "900 K": [-0.21, -0.02, 0.29, null]}, "conductivity_mass_in_electron_masses": {"300 K": [0.2, 0.21, 0.27, null], "600 K": [0.22, 0.22, 0.28, null], "900 K": [0.23, 0.24, 0.29, null]}, "seebeck_mass_in_electron_masses": {"300 K": [0.23, 0.24, 0.2, null], "600 K": [0.24, 0.24, 0.2, null], "900 K": [0.23, 0.23, 0.21, null]}, "highest_power_factor_over_relaxation_time_1e10_W_per_m_K2_s": {"300 K": 2.4, "600 K": 5.9, "900 K": 9.2}, "doping_at_that_power_factor_per_cm3": {"300 K": 1e+19, "600 K": 2e+19, "900 K": 3e+19}, "seebeck_coefficient_at_that_power_factor_microvolt_per_K": {"300 K": -126, "600 K": -150, "900 K": -161}, "gap_of_these_bands_eV": 1.3}, "structure": {"cell": {"a": 3.933, "c": 16.138}, "sites": [["Ca", "2d", "1/3", "2/3", 0.1033], ["Ga", "2d", "1/3", "2/3", 0.6662], ["Se", "2d", "1/3", "2/3", 0.3991], ["S", "1a", 0, 0, 0], ["S", "2d", "1/3", "2/3", 0.8012]], "relaxed_in": "r²SCAN+rVV10", "starting_structure": "a calculated one, made by putting other elements into a structure from the Materials Project or the Crystallography Open Database and relaxing it with the learned potential PET-OMat"}, "ground_state": {"method": "r²SCAN+rVV10", "program": "dft", "energy_above_hull_meV_per_atom": 35, "magnetic_order": "none"}, "notes_on_the_results": {"notes": ["The bands have a gap of 1.30 eV, against a gap of 1.33 eV without spin–orbit coupling.", "The sums count the calculated bands' states within 1.2 eV of the band edges, with BoltzTraP2's limit on the Fermi function's argument (fd._FD_XMAX) set to 60. For the second set, our script finds the mean squared velocity at each energy in bins of 0.005 meV, on up to eight randomly shifted k-meshes.", "BoltzTraP2 interpolated the bands from 463 k-points that symmetry leaves distinct, and misses further points near the edges by about 1 meV. The crystal's lattice planes lie up to 16.1 Å apart, so each k-point near a band edge was put on a line of 16 across the zone, at right angles to those planes. As a check, the sums were repeated with lines of half as many, and with a Fourier series that is smoother from one line to the next, each time with other random shifts. That changes the given tables of Seebeck coefficients and conductivities by 1% or less, with a coefficient's size taken as at least 86 μV/K and at most 500.", "The undoped values hang on the gap, and the coefficient above all on the assumption that electrons and holes have the same relaxation time. At 600 and 900 K they hold only for a perfect crystal, since a real one's defects can outnumber so few carriers. At 300 K so few carriers cross the gap that they aren't given.", "A null Seebeck coefficient at one doping is where the Fermi level would lie over 0.5 eV beyond the gap, which wasn't calculated.", "The values without an axis are for grains of all orientations side by side. It can conduct under 5% as well along c as it does at best, so the coefficient there is of little use, and a few carriers of the other sign can set it."]}, "run_times": {"this_property": ["r²SCAN single point, 2 runs (9 atoms): 5 s (225 k-points) and 7 s (72 k-points) on 4 vCPUs.", "r²SCAN single point with band energies, 2 runs (9 atoms, 72 k-points): 4 s (bands at 3 k-points) and 9 s (bands at 55 k-points) on 4 vCPUs (AMD EPYC 9R45).", "r²SCAN+SOC single point with band energies, 3 runs (9 atoms, 72 k-points): from 7 s (bands at 21 k-points) to 9 s (bands at 27 k-points) on 16 vCPUs (AMD EPYC), summing to 24 s.", "r²SCAN+SOC single point with band energies (9 atoms, 72 k-points, bands at 3 k-points): 18 s on 4 vCPUs (AMD EPYC).", "r²SCAN+SOC single point with band energies, 2 runs (9 atoms, 72 k-points, bands at 203 k-points): 2.1 to 2.2 min each on 16 vCPUs (Intel Xeon).", "BoltzTraP2, band interpolation and Boltzmann transport, 3 runs (9 atoms, 10 bands): from 32 s (239 irreducible k-points) to 36 s (463 irreducible k-points) on 4 vCPUs (AMD EPYC), summing to 1.7 min.", "Together these used 86 vCPU-minutes."]}}